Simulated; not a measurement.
{"material": "amorphous SiO₂/largely crystalline HfO₂ with an oxide layer of 75% Nb and 25% Al", "family": "dipole layers between amorphous silica and largely crystalline hafnia", "design": {"dopant": "Nb", "codopant": "Al", "share": 25}, "added_cations_1e14_per_cm2": {"Al": 1.81, "Nb": 5.44}, "method": "Learned potentials made this structure. NEP89 quenched the two films, and PET-MAD relaxed them, and then, with every mass set to 25 u, melted the middle of the stack at 5000 K, held it at 3200 K for 4.5 ps, cooled it to 1400 K in 9 ps and then to 100 K, and relaxed it. r²SCAN at 500 eV (PAW, Γ point, dipole correction) then relaxed it for up to 12 steps, towards 0.12 eV/Å. Atoms tagged 0 stayed where the potentials put them, and those tagged 2 moved as one body. The undoped stacks' and crystalline oxides' values were calculated beforehand in the DFT code, with the same PAW files. A threshold shift is the vacuum step of a blank, which is the same stack with a layer of HfO₂, less this stack's.", "check_against_measurements": "This method missed its check: for six elements, differences between mean shifts were 0.32 V off, where 0.25 was allowed and predicting no change gives 0.44. That supports a large change's direction, and not its size. The other quantities are unchecked. Measured with Al alone, in other stacks: +40 mV for each 10¹⁴/cm² (Suarez-Segovia et al., IEEE Electron Device Letters), and +0.12 V for 0.56 nm of its oxide (Zheng et al., IEEE Transactions on Electron Devices, 2022). No measured shift was compared for Nb.", "limits": "There is no silicon channel, gate metal or fixed charge, and the layer was put at the interface by hand. The potentials have no explicit long-range electrostatics. PET-MAD's energies favour large dipoles more than r²SCAN's do, so it probably exaggerates differences between layers. The slab's free faces can set its gap. The melt's height is fixed by an assumed volume for each oxide, which the added thickness mostly repeats.", "note": "This is one small glass. Its step scatters from glass to glass by 0.6 to 1.2 V, depending on the layer, so only the mean of many is a prediction. A state's shares are as the DFT code divides it among the atoms, and another division would give other shares.", "zero_of_the_shifts": "The blank only adds HfO₂ to HfO₂, which should shift nothing, yet its vacuum step lies 0.26 ± 0.05 V from that of the stack with no layer, for an unknown cause. So the zero of these shifts is unsure by about that much, and those from the blank were mostly more negative than the measured ones. This layer's mean shift is negative from the blank and positive from the stack with no layer, so the calculation doesn't show which way it moves a threshold.", "threshold_shift_of_all_cells_V": {"mean": -0.023, "standard_error": 0.067, "cells": 127, "mean_from_the_stack_with_no_layer": 0.238}, "r2SCAN": {"vacuum_step_hafnia_less_silica_eV": -1.726, "slab_gap_eV": 3.565, "highest_filled_state_shares": {"O": 0.95, "Si": 0.02, "Hf": 0.02, "Nb": 0.02, "Al": 0.0}, "lowest_empty_state_shares": {"O": 0.3, "Si": 0.0, "Hf": 0.04, "Nb": 0.65, "Al": 0.0}, "threshold_shift_V": 0.758, "largest_force_left_eV_per_angstrom": 0.115, "dopants": {"Al": {"effective_coordination_number": 4.83, "oxygen_bond_angstrom": 1.841, "share_of_its_oxygens_on_Si": 0.2, "share_of_its_oxygens_on_Hf": 0.6}, "Nb": {"effective_coordination_number": 4.58, "oxygen_bond_angstrom": 1.91, "share_of_its_oxygens_on_Si": 0.29, "share_of_its_oxygens_on_Hf": 0.61}}, "Si_O_Si_bridges": 43, "oxygens_on_one_Si": 10, "O_O_bonds": 0}, "structure_from_the_learned_potentials": {"cell_angstrom": [10.5, 10.5, 30.0], "elements": "O O O Si O O Si O O Si Si Si O O Si Si O Si O Si O Si Si Si O O Si O Si O O O Si Si O O Si O O Si O O Si O O O O O O O O O O Si O Si Si O O Si O O O O O O O O Si O O O O Hf Hf O O O O O O O O Hf Hf O O Hf O O O Hf O O O O Hf Hf O O O O Hf O Hf O O O Hf O Hf Hf O O O O O Hf Hf Hf O O O Hf Hf O O Hf O Hf O O O Hf O Hf O O O O Hf O Hf O O Nb Nb O O Nb O O O O O O O Nb O Al O Nb O O Al O O O O Nb", "tags": "01101111001111000100001000001101110101111011110100001100111001111000101021211221222121121211111111222211122221221211122112212211122222112112221111111111111111111111111111", "positions_angstrom": [[9.99, 1.163, 5.676], [6.97, 0.59, 11.561], [6.19, 1.249, 14.15], [6.334, 0.602, 7.465], [0.017, 8.335, 9.569], [9.385, 5.633, 14.513], [8.873, 4.069, 14.61], [9.029, 1.084, 10.05], [8.33, 4.993, 8.168], [7.31, 4.896, 9.432], [10.477, 1.555, 9.526], [3.672, 7.566, 9.619], [0.992, 0.289, 9.761], [3.002, 2.528, 10.792], [10.016, 8.405, 8.056], [2.273, 7.023, 7.286], [2.165, 5.665, 6.387], [9.646, 6.741, 13.303], [5.89, 4.426, 8.752], [10.462, 2.546, 6.465], [2.137, 4.033, 8.457], [7.879, 7.685, 6.242], [5.243, 6.854, 12.14], [8.198, 4.75, 6.551], [9.816, 9.944, 7.555], [5.176, 10.099, 6.913], [4.969, 8.501, 7.135], [7.59, 0.715, 6.447], [6.969, 4.095, 12.125], [7.455, 6.43, 10.042], [8.616, 7.689, 7.68], [6.123, 5.467, 12.268], [1.397, 5.236, 12.434], [1.14, 9.254, 10.278], [2.608, 6.528, 8.81], [7.657, 3.932, 10.653], [9.007, 10.452, 6.23], [10.033, 3.023, 15.139], [2.013, 4.912, 10.975], [7.772, 0.081, 10.251], [4.442, 0.797, 12.174], [3.49, 7.952, 6.691], [7.628, 7.673, 11.086], [8.4, 7.276, 12.465], [0.536, 2.841, 10.329], [5.888, 2.917, 12.24], [8.546, 9.016, 5.478], [0.09, 6.148, 12.156], [6.987, 0.029, 8.83], [0.841, 7.789, 7.335], [8.214, 6.169, 5.708], [1.482, 3.083, 6.104], [4.172, 6.734, 10.9], [5.919, 1.33, 12.541], [6.249, 7.796, 6.397], [5.566, 3.624, 7.353], [1.958, 3.592, 10.055], [6.168, 8.074, 11.611], [0.702, 8.978, 11.821], [2.477, 4.132, 6.872], [10.492, 2.224, 8.047], [8.204, 3.839, 13.139], [8.233, 9.048, 10.485], [2.686, 8.815, 10.033], [0.702, 6.076, 16.939], [5.664, 2.043, 7.665], [4.088, 3.887, 6.724], [4.992, 8.235, 8.724], [3.112, 1.72, 12.213], [6.736, 4.058, 6.304], [0.872, 3.886, 13.169], [9.41, 3.754, 6.121], [3.529, 0.484, 22.508], [8.923, 0.56, 20.394], [2.116, 5.741, 22.993], [5.67, 9.024, 17.32], [1.444, 1.622, 15.937], [8.737, 2.242, 24.472], [8.739, 9.238, 24.473], [2.439, 4.005, 18.692], [1.001, 0.492, 22.707], [6.252, 3.993, 22.708], [0.679, 9.242, 24.519], [6.335, 5.698, 19.281], [10.033, 0.491, 24.1], [5.793, 1.711, 17.354], [1.897, 0.681, 12.584], [2.117, 9.241, 22.993], [3.548, 6.754, 16.055], [8.738, 5.743, 24.475], [5.293, 0.152, 19.663], [10.012, 0.95, 16.148], [7.57, 2.17, 20.855], [10.234, 0.12, 14.333], [7.649, 9.277, 20.878], [4.735, 2.329, 20.593], [1.057, 5.773, 18.952], [8.994, 4.07, 20.385], [8.78, 7.486, 22.515], [3.487, 9.239, 24.466], [8.781, 0.487, 22.516], [0.678, 2.242, 24.52], [0.946, 9.59, 18.604], [4.845, 5.758, 20.631], [4.037, 4.754, 17.0], [6.253, 0.494, 22.707], [3.527, 3.988, 22.509], [0.999, 3.991, 22.705], [4.78, 7.491, 24.094], [8.513, 7.202, 16.64], [7.369, 9.242, 23.0], [2.115, 2.242, 22.992], [10.378, 4.035, 18.804], [5.926, 2.242, 24.521], [2.297, 5.76, 20.874], [7.676, 5.774, 20.896], [10.106, 2.25, 20.596], [4.78, 0.49, 24.093], [10.033, 3.991, 24.099], [1.05, 2.404, 19.178], [2.271, 2.345, 20.856], [1.002, 7.49, 22.706], [6.254, 7.493, 22.709], [3.673, 4.079, 20.388], [4.78, 3.991, 24.094], [5.927, 5.741, 24.522], [0.122, 7.656, 18.804], [6.215, 2.195, 19.248], [7.477, 3.974, 19.041], [7.367, 2.242, 22.999], [3.485, 2.239, 24.463], [3.487, 5.742, 24.464], [0.68, 5.74, 24.519], [10.032, 7.49, 24.099], [0.001, 9.412, 16.773], [9.095, 7.614, 20.386], [3.529, 7.487, 22.508], [2.658, 9.106, 20.73], [2.674, 9.018, 17.612], [8.778, 3.99, 22.516], [7.368, 5.742, 23.001], [5.927, 9.244, 24.521], [3.516, 0.508, 20.447], [2.99, 6.716, 18.776], [2.38, 4.282, 15.864], [1.664, 3.082, 14.748], [10.157, 7.478, 16.289], [2.248, 0.706, 18.929], [2.327, 6.022, 13.452], [4.089, 7.862, 17.562], [4.694, 7.279, 13.552], [3.128, 2.621, 13.581], [7.552, 7.547, 19.034], [7.621, 0.352, 18.837], [5.404, 6.215, 17.572], [5.059, 3.668, 15.822], [10.201, 9.501, 20.326], [6.49, 9.248, 18.992], [10.325, 7.892, 14.267], [3.573, 7.243, 20.576], [5.012, 3.991, 18.741], [6.5, 2.293, 15.742], [2.39, 8.785, 14.407], [4.943, 8.077, 19.564], [3.199, 7.187, 14.353], [7.64, 3.858, 15.638], [10.119, 5.836, 20.477], [8.106, 1.309, 16.141], [10.314, 0.928, 18.322], [1.098, 9.715, 13.489]]}, "structure_after_r2SCAN": {"cell_angstrom": [10.5, 10.5, 30.0], "elements": "O O O Si O O Si O O Si Si Si O O Si Si O Si O Si O Si Si Si O O Si O Si O O O Si Si O O Si O O Si O O Si O O O O O O O O O O Si O Si Si O O Si O O O O O O O O Si O O O O Hf Hf O O O O O O O O Hf Hf O O Hf O O O Hf O O O O Hf Hf O O O O Hf O Hf O O O Hf O Hf Hf O O O O O Hf Hf Hf O O O Hf Hf O O Hf O Hf O O O Hf O Hf O O O O Hf O Hf O O Nb Nb O O Nb O O O O O O O Nb O Al O Nb O O Al O O O O Nb", "tags": "01101111001111000100001000001101110101111011110100001100111001111000101021211221222121121211111111222211122221221211122112212211122222112112221111111111111111111111111111", "positions_angstrom": [[9.99, 1.163, 5.676], [6.928, 0.59, 11.538], [6.03, 1.37, 14.046], [6.334, 0.602, 7.465], [0.016, 8.349, 9.569], [9.3, 5.657, 14.369], [8.779, 4.14, 14.6], [9.025, 1.088, 10.06], [8.33, 4.993, 8.168], [7.31, 4.896, 9.432], [10.467, 1.572, 9.528], [3.666, 7.576, 9.603], [0.999, 0.318, 9.742], [2.978, 2.566, 10.727], [10.016, 8.405, 8.056], [2.273, 7.023, 7.286], [2.165, 5.665, 6.387], [9.606, 6.814, 13.253], [5.89, 4.426, 8.752], [10.462, 2.546, 6.465], [2.137, 4.033, 8.457], [7.879, 7.685, 6.242], [5.208, 6.878, 12.115], [8.198, 4.75, 6.551], [9.816, 9.944, 7.555], [5.176, 10.099, 6.913], [4.969, 8.501, 7.135], [7.59, 0.715, 6.447], [6.864, 4.085, 12.095], [7.428, 6.444, 10.02], [8.616, 7.689, 7.68], [6.07, 5.481, 12.264], [1.334, 5.318, 12.355], [1.147, 9.282, 10.243], [2.608, 6.528, 8.81], [7.682, 3.979, 10.685], [9.007, 10.452, 6.23], [9.98, 3.108, 15.065], [1.964, 4.96, 10.919], [7.763, 0.088, 10.246], [4.346, 0.787, 12.084], [3.49, 7.952, 6.691], [7.59, 7.693, 11.055], [8.334, 7.335, 12.454], [0.502, 2.867, 10.331], [5.763, 2.92, 12.024], [8.546, 9.016, 5.478], [0.044, 6.252, 12.081], [6.987, 0.029, 8.83], [0.841, 7.789, 7.335], [8.214, 6.169, 5.708], [1.482, 3.083, 6.104], [4.134, 6.738, 10.89], [5.821, 1.353, 12.432], [6.249, 7.796, 6.397], [5.566, 3.624, 7.353], [1.918, 3.622, 10.031], [6.125, 8.09, 11.562], [0.725, 9.045, 11.798], [2.477, 4.132, 6.872], [10.492, 2.224, 8.047], [7.956, 3.714, 13.242], [8.228, 9.059, 10.474], [2.686, 8.834, 10.001], [0.674, 6.234, 16.78], [5.664, 2.043, 7.665], [4.088, 3.887, 6.724], [4.992, 8.235, 8.724], [3.065, 1.776, 12.148], [6.736, 4.058, 6.304], [0.796, 3.963, 13.076], [9.41, 3.754, 6.121], [3.441, 0.789, 22.29], [8.844, 0.844, 20.162], [2.029, 6.045, 22.775], [5.558, 9.3, 17.116], [1.384, 1.587, 15.656], [8.649, 2.547, 24.254], [8.651, 9.543, 24.255], [2.324, 4.293, 18.549], [0.914, 0.796, 22.489], [6.165, 4.297, 22.49], [0.592, 9.546, 24.301], [6.253, 5.983, 19.056], [9.945, 0.795, 23.882], [5.638, 1.988, 17.151], [1.781, 0.841, 12.572], [2.03, 9.545, 22.775], [3.397, 6.92, 15.929], [8.65, 6.047, 24.257], [5.188, 0.458, 19.447], [9.882, 1.098, 15.956], [7.49, 2.458, 20.636], [10.011, 0.168, 14.186], [7.545, 9.575, 20.653], [4.654, 2.63, 20.39], [0.982, 6.028, 18.778], [8.898, 4.353, 20.177], [8.693, 7.79, 22.297], [3.4, 9.543, 24.248], [8.693, 0.791, 22.298], [0.591, 2.546, 24.302], [0.891, 9.867, 18.443], [4.759, 6.058, 20.402], [4.023, 4.974, 16.728], [6.166, 0.798, 22.489], [3.44, 4.293, 22.291], [0.912, 4.295, 22.487], [4.693, 7.795, 23.876], [8.485, 7.305, 16.494], [7.281, 9.546, 22.782], [2.028, 2.546, 22.774], [10.265, 4.304, 18.625], [5.839, 2.546, 24.303], [2.214, 6.049, 20.681], [7.586, 6.083, 20.673], [10.022, 2.533, 20.428], [4.692, 0.794, 23.875], [9.945, 4.295, 23.881], [0.941, 2.686, 19.002], [2.188, 2.632, 20.654], [0.914, 7.795, 22.488], [6.166, 7.797, 22.491], [3.591, 4.375, 20.176], [4.693, 4.295, 23.876], [5.84, 6.045, 24.304], [0.022, 7.906, 18.542], [6.122, 2.479, 19.043], [7.382, 4.258, 18.843], [7.28, 2.547, 22.781], [3.398, 2.544, 24.245], [3.4, 6.047, 24.246], [0.593, 6.044, 24.301], [9.945, 7.795, 23.88], [-0.096, 9.647, 16.657], [8.989, 7.889, 20.168], [3.442, 7.791, 22.29], [2.536, 9.422, 20.498], [2.585, 9.296, 17.383], [8.69, 4.294, 22.298], [7.28, 6.046, 22.783], [5.839, 9.548, 24.302], [3.425, 0.821, 20.232], [2.88, 7.067, 18.631], [2.33, 4.289, 15.79], [1.625, 3.133, 14.608], [10.125, 7.681, 16.25], [2.164, 1.013, 18.71], [2.271, 6.098, 13.372], [3.987, 8.124, 17.36], [4.653, 7.341, 13.516], [3.131, 2.726, 13.48], [7.452, 7.844, 18.812], [7.511, 0.652, 18.626], [5.318, 6.512, 17.37], [5.071, 3.985, 15.513], [10.096, 9.746, 20.126], [6.381, 9.541, 18.781], [10.295, 7.962, 14.216], [3.485, 7.536, 20.362], [4.922, 4.271, 18.516], [6.424, 2.486, 15.565], [2.324, 8.921, 14.318], [4.847, 8.392, 19.37], [3.105, 7.323, 14.216], [7.643, 4.005, 15.74], [10.025, 6.128, 20.28], [7.965, 1.416, 15.941], [10.203, 1.184, 18.181], [0.995, 9.848, 13.441]]}, "run_times": ["melt and quench of 2 cells with the learned potential PET-MAD, 64 runs (170 atoms): 2,141 to 6,332 s each on 4 vCPUs (AMD EPYC, Intel Xeon).", "r²SCAN relaxation, 128 runs (170 atoms): 119 to 1,205 s each on 16 vCPUs (AMD EPYC, Intel Xeon).", "HSE06 single point, 4 runs (170 atoms): 407 to 812 s each on 16 vCPUs (AMD EPYC)."]}